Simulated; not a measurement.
{"series": "adsorption of a growth species, as the reaction changes (crystal: InN; face: (000-1); cover: H; with one top atom in four uncovered)", "what_changes": "the reaction", "about": "These values are gathered from the members' own records, and the series may have further members that aren't given here. A pair of members is compared in the methods that have both. The methods disagree on it if two put it in opposite orders, each by more than any stated margin, and it's otherwise too close to tell if one is within that margin. Signs are counted likewise. A percentage is null where the mean size is within the margin. Agreement between methods doesn't show that they're right.", "quantities": [{"quantity": "the adsorption energy, in eV", "methods_and_checks": ["Plane-wave PAW DFT on slabs in the DFT code, with no zero-point terms. A learned potential proposed the structures, r²SCAN+rVV10 converged them, and any other method is a single point on those. This sort of step hasn't been checked against measurements. Where 17 of our saddles' energies from the gas were set against experiments, mostly for small molecules on silicon and metals, r²SCAN+rVV10 was off by 0.38 eV on average (70% of their mean size), and too low in 16. On the same structures the error was 0.30 eV (55%) in rev-vdW-DF2, 0.28 eV (51%) in RPBE. RPBE has no dispersion term, so can put a state that dispersion binds, as it does a large adsorbed molecule, far too high. The methods' agreement is therefore also counted without it."], "members": [{"member": "AlCH₃(g) → AlCH₃*", "note": "Its own record lists a doubt. It opens a bond of the surface's as it binds. The program warned of one of its states in HSE06-D3(BJ).", "r²SCAN+rVV10": -2.62, "HSE06-D3(BJ)": -2.3, "rev-vdW-DF2": -2.52, "RPBE": -2.02}, {"member": "GaCH₃(g) → GaCH₃*", "r²SCAN+rVV10": -1.65, "HSE06-D3(BJ)": -1.63, "rev-vdW-DF2": -1.39, "RPBE": -0.73}, {"member": "GaCl(g) → GaCl*", "r²SCAN+rVV10": -1.81, "HSE06-D3(BJ)": -1.89, "rev-vdW-DF2": -1.47, "RPBE": -0.81}, {"member": "GaH(g) → GaH*", "r²SCAN+rVV10": -1.72, "HSE06-D3(BJ)": -1.72, "rev-vdW-DF2": -1.41, "RPBE": -0.9}, {"member": "InCH₃(g) → InCH₃*", "r²SCAN+rVV10": -1.49, "HSE06-D3(BJ)": -1.52, "rev-vdW-DF2": -1.24, "RPBE": -0.56}], "agreement": {"margin": 0.03, "all methods but RPBE": {"on_each_member's_sign": {"agree": 5, "disagree": 0}, "on_each_pair's_order": {"agree": 9, "disagree": 0, "too_close_to_tell": 1}}, "all methods": {"on_each_member's_sign": {"agree": 5, "disagree": 0}, "on_each_pair's_order": {"agree": 8, "disagree": 1, "too_close_to_tell": 1}}, "HSE06-D3(BJ) against r²SCAN+rVV10": {"on_each_member's_sign": {"agree": 5, "disagree": 0}, "on_each_pair's_order": {"agree": 10, "disagree": 0}, "mean_difference": 0.046, "mean_absolute_difference_as_percent_of_the_mean_size": 4.8, "mean_absolute_difference_in_changes_between_members_as_percent_of_their_mean_size": 35.1}, "rev-vdW-DF2 against r²SCAN+rVV10": {"on_each_member's_sign": {"agree": 5, "disagree": 0}, "on_each_pair's_order": {"agree": 9, "disagree": 0, "too_close_to_tell": 1}, "mean_difference": 0.252, "mean_absolute_difference_as_percent_of_the_mean_size": 13.6, "mean_absolute_difference_in_changes_between_members_as_percent_of_their_mean_size": 22.3}, "RPBE against r²SCAN+rVV10": {"on_each_member's_sign": {"agree": 5, "disagree": 0}, "on_each_pair's_order": {"agree": 9, "disagree": 1}, "mean_difference": 0.854, "mean_absolute_difference_as_percent_of_the_mean_size": 46.0, "mean_absolute_difference_in_changes_between_members_as_percent_of_their_mean_size": 37.6}}}]}